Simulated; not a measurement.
{"film": "W", "face": "W(110)", "precursor": "WF6", "co_reactants": ["(CH3)2NNH2"], "about": "A calculated cycle of thermal atomic layer deposition (ALD), in growth on one face of the film itself, so it says nothing of nucleation on another material. Its values are calculated, and use a measurement only where they say so. The precursor and the process may never have been tried, and volatility wasn't calculated. * marks an adsorbed species, (g) a gas and (s) a solid. Formulas show which atoms are joined, and no multiple bonds.", "caveat": "In rev-vdW-DF2's tests of this slab with Cl, CO and an adatom, a finer k-mesh than the energies' moved an energy of adsorption by up to 0.04 eV (2.1%), a wider cell (where the site was the same) by 0.010 eV (0.5%), and more held layers by 0.02 eV (0.8%), where the percentages are of those energies' mean size.", "series": ["Thermal ALD on W(110) with (CH3)2NNH2, in which the metal's precursor changes", "Thermal ALD on W(110) from WF6, in which the co-reactant changes", "Thermal ALD from WF6 and (CH3)2NNH2, in which the film or its face changes"], "conditions": "WF6 at 10 Pa for 2 s, then (CH3)2NNH2 at 100 Pa for 10 s, each followed by 5 s in vacuum.", "method": {"slab": "The slab was cut from the crystal at rev-vdW-DF2's lattice (a = 3.172 Å), and is 6.7 Å thick, with its lowest 50% of atoms held.", "dft": "Plane-wave PAW DFT in our DFT code. Each adsorbed fragment and each step was calculated alone on a slab about 11 to 14 Å wide. Learned potentials proposed poses and paths, and rev-vdW-DF2 gave the structures and the adsorbates' harmonic vibrations. r²SCAN+rVV10, optB88-vdW and RPBE are single points on those. optB88-vdW is close kin to rev-vdW-DF2, so their agreement shows little. RPBE has no dispersion, and can leave a molecule unbound on those structures, which acts as a false barrier to its landing, so its kinetics means little for bulky precursors.", "network": "The steps were listed by rule: the loss of each ligand, the scissions of small fragments, chosen transfers of H and of ligands, and the ways to volatile products. A step outside that list may be faster. A metal complex or silane that any of our cycles doses is taken only in the pose in which it lands, even where a step makes it on the face. Some have a form that is lower by 0.2 to about 2 eV, so such a step can be far too slow. A larger ligand breaks down only by the one or two routes that a rough search with the learned potential PET-MAD found easiest, and takes H in one order. That choice matters: for one Ru precursor, adding other cycles' carbon fragments cut the growth 7 to 600 times, and the precursor's own deposition thousands of times.", "rates": "Harmonic transition-state theory, on the adsorbates' own modes less a saddle's lowest, with those under 50 cm⁻¹ raised to that, and ideal gases with their full entropy. There's no tunnelling, and equivalent paths count once. Diffusion and a molecule's landing in its adsorbed state are assumed to have no barrier. An atom joins or leaves a solid, with no barrier, as a bare adatom. On a flat face a lone one usually lies well above the solid, so the last ligand may leave more easily at a real step or island. A metal atom can also do so with one of the face's O, as at a kink, and in a further run with one halogen. Either can give etching, which may or may not be real. Where DFT's layers of a compound film's own elements, or of Al or Zn, gather into islands, atoms also pass straight between those and the solids, which can speed etching as well as growth, though a step's values are a lone adatom's. Other atoms first have to leave theirs.", "simulation": "Our own mean-field rate equations, with 15 sites a nm² and nothing fitted to measurements, ran from the clean face for up to 100 cycles. Residues can go on building up for thousands, so even a growth that isn't marked as still changing may later fall, or stop. By-products never return, one with a metal, Si or B but no C or H leaves no faster than its vapour pressure in that functional allows (where it isn't also a reactant, and the calculated solids and 100 Pa of O2 can make it up; RPBE's is often many powers of ten above the others', and can give false etching), and the face keeps its structure. In a cycle, residues stay on top and block the face, and a solid that their chemical potentials favour is only noted. The precursor was also run by itself, on the steps that all its cycles on this face share, and once more with its metal's carbides, nitrides, oxides and phosphides free to grow and one atomic layer of the film within reach. Any carbon of its own can also become graphite, with no barrier, in a third such run, and in no other. In those three its own O, and its N except on a nitride, are crowded as its other fragments are. No other solid has a surface of its own, so the model can miss the growth of an oxide that ends a real window. The cycles ended sooner only where they repeated exactly, or were very slow to integrate. Any others are marked as still changing if their deposit varied by over 5% plus 0.005 atoms a nm² in the last 30, unless they swing. A swing's mean can depend on the time steps. Bare foreign adatoms that are under 1e-20 a site name no solid, unless the face also holds islands of them, or bare carbon chains.", "crowding": "A fragment's binding weakens as in DFT's layers of it, or of one with the same two or more atoms other than H, and steeply beyond the densest, which a small cell can make too sharp for a large ligand. Any other, and NH3, is raised by the layer's spreading pressure times its van der Waals footprint, and if it's volatile by at most its binding. Any attraction in DFT's layers is left out, unless single atoms gather into islands. A gas with a calculated vapour pressure counts as volatile above 1e-4 Pa, a sharp switch that can itself start or stop the growth. Only this cycle's own layers lend their curves, so another cycle on this face may crowd the same fragment differently. A molecule that may lie on top of the layer takes almost no room, so one that evaporates slowly can pile up past a layer. A metal complex's saddle is raised as its reactants are, and any other by the mean of its two sides. There are no hydrogen bonds between unlike species, so NH3 and H2O are hindered too much. In 5678 of our rev-vdW-DF2 calculations of a fragment or a saddle in a layer of another, made after this rule was chosen, the mean rise was 0.52 eV, and 0.80 eV by this rule, whose mean error was 0.50 eV (77% of the rises' mean size). 40% of those layers were of O, CO, Cl or F, and 75% on pure metals. A full layer can jam, since a step's products need their whole size in it, which can give a false lack of growth. Growth can be very sensitive to those sizes: making one residue 7% smaller cut one cycle's a hundredfold, and giving fragments that differ only in H their own sizes, in place of one, moved some onsets by over 200 K, in several functionals alike. The model also assumes that H crowds only H, that bare metal atoms crowd only each other, that a co-reactant's own O, N, halogen, Si, B, Al or Zn species crowd only each other (but for O beside a halide or oxide precursor), and that all the rest crowd each other. In DFT's layers those groups do crowd each other. The assumption stands in for a real layer's defects and for reactions on top of it, so the groups' amounts can add up to more than a real face holds. One further run has a single group. Where a layer was calculated in two cells, and its lone fragment binds more strongly in the wider one than in the narrower, that gain is left out, as is any smaller repulsion."}, "checks_against_measurements": ["This model missed our pass mark against published processes (70% of each outcome right, and temperatures within 50 K, better than guessing their median and 75% in order). So did an earlier version, whose cases guided its changes. It ran at its own doses, on flat faces, and is fitted to no case, but wasn't built blind to any. Growth counted, self-limited or not, at any temperature that the paper tried, unless one foreign solid stayed favoured. The figures are rev-vdW-DF2's. Its new cases are too few for a pass. Of 6 processes that grew the metal, it grew it in 3, but all of those are just old cases with one more dose. In 6 that grew an oxide or a nitride, it grew no metal, but nothing else either. For 7 precursors, its temperatures of decomposition were a mean 219 K from the published ones (42% of the absolute temperature; +162 K with its sign), or 120 K (23%; +40 K) if their carbon can become graphite, against 85 K for guessing their median. Many of the published ones are only upper bounds, and one is disputed. On the old cases, which are no test of the changes, it grew the metal in 19 of the 24 that did (RPBE in 4, and rev-vdW-DF2 in 2 if every adsorbate crowds every other), and wrongly in 3 of the 11 that didn't. It was off by 78 K (16%; +58 K) in 18 lowest reported temperatures of growth, against 47 K for guessing, and by 267 K (50%; +255 K) in 8 of decomposition, or 126 K (24%; +37 K) with graphite, against 86 K. Temperatures outside 50 to 650 °C count as those ends, and without graphite 9 of the 15 precursors didn't decompose below 650 °C. Most of the processes that grew the metal burn the ligands of Ru, Rh or Ir, and none confirms the model's growth from a chloride, or of a silicide or an aluminide.", "The model also missed our pass mark on published processes for Co, Cu, Ni, Pt, W and four nitrides, with no silicide or aluminide among them. They were listed beforehand, but the model was then changed after runs on closely related cycles, and a few weren't calculated. In rev-vdW-DF2 it grew the metal in 13 of 15 that did (7 if every adsorbate crowds every other, and 4 in RPBE), though two of those were only a Cu precursor's own decomposition. The count stayed at 13 until more of nitrogen's steps were added, which made it 14, but that came after these results had been seen, so the gain is no test. It grew the metal in just 2 of 12 more that had been set aside as poorer tests. It grew a conducting nitride in 2 of 10 that did, and only from 450 °C. Of 28 that gave an oxide, another nitride or nothing, it wrongly grew the conductor in 11 (4 with that crowding), and nothing in 14. With O₂ or O₃ as the only co-reactant, all 12 processes of Co, Cu, Ni and W really gave oxides, but it gave the metal in 7. It was off by a mean 122 K (23% of the absolute temperature; +89 K with its sign) in 11 lowest reported temperatures of growth, most of all on the nitrides, against 79 K for guessing their median. In 11 temperatures of decomposition, many only bounds and none on Cu or Ni, it was off by 264 K (51%; +264 K), or 135 K (26%; +84 K) with graphite, against 66 K. Those figures count as 650 °C the 2 that didn't grow below that, and the 7 that didn't decompose (1 with graphite).", "Against the tabulated enthalpies of 26 whole reactions of 12 precursors (halides, carbonyls and RuO₄), for each molecule of precursor, the mean absolute error was 1.57 eV (47% of the mean size) in rev-vdW-DF2, 1.59 (47%) in r²SCAN+rVV10, 1.94 (57%) in optB88-vdW and 1.76 (52%) in RPBE. Every one was too far uphill in every method, so the methods' spread doesn't show this error. VASP repeated three of them in all but RPBE, and was a further 0.05 to 0.36 eV uphill (2% to 13% of the error). In rev-vdW-DF2, 93 differences between them of over 0.3 eV (5.1 on average) were 15% off, and 95% had the right sign. So rev-vdW-DF2 missed our pass mark (0.5 eV and 15%). For 3 that burn two precursors' ligands, the mean absolute error was 5.53 eV (8.9% of the mean size) in rev-vdW-DF2, 4.46 (7.1%) in r²SCAN+rVV10, 5.67 (9.1%) in optB88-vdW and 4.88 (7.8%) in RPBE. So rev-vdW-DF2 missed our pass mark (the same).", "Against 15 barriers of small molecules on Ru, Rh, Ir and NiAl, derived from measurements (three are those of functionals that match molecular beams, one of them RPBE), the mean absolute error was 0.41 eV (46% of the mean size) in rev-vdW-DF2, 0.50 (55%) in r²SCAN+rVV10, 0.35 (39%) in optB88-vdW and 0.16 (18%) in RPBE. On average rev-vdW-DF2 put the 7 from the gas 0.56 eV (77%) too low, the 5 splittings on the surface 0.29 eV (31%) too low and the 3 recombinations 0.28 eV (22%) too high. In rev-vdW-DF2, 29 differences between them of over 0.2 eV (0.87 on average) were 58% off, and 86% had the right sign. So rev-vdW-DF2 missed our pass mark (0.2 eV and 25%, with differences under 50% off and 85% right in sign). RPBE met it. Trends between faces are barely tested. No measured case had a halogen, a precursor or a large ligand, or was on Mo or a silicide.", "Against 9 binding energies of H, O and small molecules on Ru, Rh and Ir, derived from measurements, the mean absolute error was 0.33 eV (29% of the mean size) in rev-vdW-DF2, 0.49 (43%) in r²SCAN+rVV10, 0.33 (29%) in optB88-vdW and 0.29 (25%) in RPBE. In rev-vdW-DF2, all of them were too strong. RPBE's error is mostly that of NH₃ and two alkanes, which it binds too weakly or not at all. In rev-vdW-DF2, 7 differences between them of over 0.2 eV (0.61 on average) were 25% off, and 100% had the right sign. So rev-vdW-DF2 missed our pass mark (0.2 eV and 25%, with differences under 50% off and 85% right in sign). Trends between faces are barely tested. No measured case had a halogen, a precursor or a large ligand, or was on Mo or a compound."], "this_network": {"fragments": 57, "steps": {"with a saddle": 89, "with an estimated top": 5, "dropped, since a fragment of theirs falls apart by itself": 1}, "layers": 12}, "how_steps_are_given": "Each functional's list is the reaction energy and the barrier (electronic, in eV), and log10 of the rate constant per second at 200, 300 and 400 °C. All are for the bare face, and count from reactants that lie apart, so crowding changes them. A rate is the constant times each reactant's coverage, and a landing's is for one site at its dose's pressure. The bonds and the prefactor are rev-vdW-DF2's, and the prefactor goes with the electronic barrier at 300 °C. The lists of fastest steps rank only scissions, chosen transfers and desorption, and not additions or most other reverse steps, which may be faster.", "cycle": {"simulation": "rev-vdW-DF2's at 400 °C", "outcome": "no growth of W, with solid C favoured", "route": "A closed route for one unit of film, which doesn't run at any useful rate. It's pieced together from the commonest steps in any of that simulation's cycles, with a preference for taking up a co-reactant and for ordinary by-products.", "net": {"reaction": "WF6(g) + 2 (CH3)2NNH2(g) → W(s) + 2 CH3NCH2(g) + N2(g) + 6 HF(g)", "electronic energy, and free energy at 200, 300 and 400 °C with each gas at 1 bar, in eV": {"rev-vdW-DF2": [3.87, -0.81, -1.68, -2.57], "r²SCAN+rVV10": [4.4, -0.28, -1.16, -2.05], "optB88-vdW": [4.13, -0.55, -1.43, -2.32], "RPBE": [2.9, -1.77, -2.65, -3.54]}, "agreement": "The functionals agree on the sign at 300 °C, where they differ by up to 1.49 eV, or 86% of its mean size.", "by_other_methods": {"about": "Enthalpy at 298 K, partly from measurement. The gases and the solid's free atoms are in each method, in Gaussians, with rev-vdW-DF2's vibrations. The atoms condense by their elements' measured enthalpies of sublimation (CRC Handbook, 2000), and a compound forms from its elements in rev-vdW-DF2. It has no spin–orbit coupling, whose lowering of a heavy atom would put deposition further downhill. No rate or simulation uses it. Against the tabulated enthalpies of 12 reductions of gaseous halides and oxides by H₂, the mean absolute error was 0.46 eV (20% of the mean size) in ωB97M-V, 0.55 (23%) in ωB97M(2) and 0.35 (15%) in CCSD(T). So ωB97M-V missed our pass mark (0.5 eV and 15%). On the 26 reactions by which the slabs' methods were checked, the mean absolute error was 0.72 eV (21% of the mean size) in ωB97M-V, 0.85 (25%) in ωB97M(2) and 0.32 (9.4%) in CCSD(T). On the 3 that burn ligands, the mean absolute error was 1.68 eV (2.7% of the mean size) in ωB97M-V, 1.68 (2.7%) in ωB97M(2) and 0.32 (2.1%) in CCSD(T) (on the 1 that gave a value). No scored case had Rh or Ir.", "enthalpy_at_25_°C_eV": {"CCSD(T)": 1.72, "ωB97M-V": 2.09, "ωB97M(2)": 2.34}}}, "doses": [{"dose": "WF6", "sum": "WF6(g) → W(s) + 6 F*", "steps": [{"step": "WF6(g) → WF6*", "rev-vdW-DF2": [-1.14, 0.0, 3.7, 3.6, 3.6], "r²SCAN+rVV10": [-1.62, 0.0, 3.7, 3.6, 3.6], "optB88-vdW": [-1.32, 0.0, 3.7, 3.6, 3.6], "RPBE": [-0.17, 0.0, 2.7, 2.5, 2.5]}, {"step": "WF6* → WF5* + F*", "rev-vdW-DF2": [-1.99, 0.0, 13.0, 13.1, 13.1], "r²SCAN+rVV10": [-2.14, 0.0, 13.0, 13.1, 13.1], "optB88-vdW": [-1.86, 0.0, 13.0, 13.1, 13.1], "RPBE": [-1.49, 0.0, 12.4, 12.1, 12.0], "bonds_at_the_saddle": "W–F 2.18 Å", "log10_prefactor": 13.1}, {"step": "WF5* → WF4* + F*", "rev-vdW-DF2": [-0.54, 0.29, 9.2, 9.8, 10.1], "r²SCAN+rVV10": [-0.55, 0.28, 9.3, 9.9, 10.2], "optB88-vdW": [-0.55, 0.28, 9.3, 9.9, 10.2], "RPBE": [-0.55, 0.35, 8.5, 9.2, 9.6], "bonds_at_the_saddle": "W–F 2.09 Å", "log10_prefactor": 12.3}, {"step": "WF4* → WF3* + F*", "rev-vdW-DF2": [-0.26, 0.67, 5.8, 7.1, 7.9], "r²SCAN+rVV10": [-0.26, 0.74, 5.1, 6.5, 7.4], "optB88-vdW": [-0.24, 0.67, 5.8, 7.1, 7.9], "RPBE": [-0.27, 0.73, 5.3, 6.6, 7.5], "bonds_at_the_saddle": "W–F 2.48 Å", "log10_prefactor": 13.0}, {"step": "WF3* → WF2* + F*", "rev-vdW-DF2": [-0.03, 0.67, 6.2, 7.4, 8.3], "r²SCAN+rVV10": [-0.02, 0.72, 5.6, 6.9, 7.9], "optB88-vdW": [-0.03, 0.66, 6.3, 7.5, 8.4], "RPBE": [0.12, 0.59, 7.0, 8.1, 8.8], "bonds_at_the_saddle": "W–F 2.92 Å", "log10_prefactor": 13.3}, {"step": "WF2* → WF* + F*", "rev-vdW-DF2": [0.23, 0.71, 5.9, 7.2, 8.1], "r²SCAN+rVV10": [0.23, 0.79, 5.0, 6.5, 7.5], "optB88-vdW": [0.23, 0.71, 5.9, 7.2, 8.2], "RPBE": [0.08, 0.51, 8.1, 9.0, 9.7], "bonds_at_the_saddle": "W–F 2.59 Å", "log10_prefactor": 13.5}, {"step": "WF* → W* + F*", "rev-vdW-DF2": [0.62, 0.96, 2.4, 4.1, 5.4], "r²SCAN+rVV10": [0.65, 1.06, 1.3, 3.2, 4.6], "optB88-vdW": [0.61, 0.93, 2.6, 4.4, 5.6], "RPBE": [0.86, 1.13, 0.5, 2.6, 4.1], "bonds_at_the_saddle": "W–F 3.23 Å", "log10_prefactor": 12.5}, {"step": "W* → W(s)", "reaction_energy_eV": {"rev-vdW-DF2": -1.3, "r²SCAN+rVV10": -1.36, "optB88-vdW": -1.22, "RPBE": -1.2}}]}, {"dose": "(CH3)2NNH2", "sum": "2 (CH3)2NNH2(g) + 6 F* → 2 CH3NCH2(g) + N2(g) + 6 HF(g)", "steps": [{"step": "(CH3)2NNH2(g) → (CH3)2NNH2*", "times": "2", "rev-vdW-DF2": [-1.88, 0.0, 5.0, 5.0, 4.9], "r²SCAN+rVV10": [-2.13, 0.0, 5.0, 5.0, 4.9], "optB88-vdW": [-1.88, 0.0, 5.0, 5.0, 4.9], "RPBE": [-0.72, 0.0, 5.0, 5.0, 4.9]}, {"step": "(CH3)2NNH2* → N(CH3)2* + NH2*", "times": "2", "rev-vdW-DF2": [-2.38, 0.29, 11.0, 11.4, 11.7], "r²SCAN+rVV10": [-2.5, 0.4, 9.8, 10.5, 10.9], "optB88-vdW": [-2.4, 0.25, 11.4, 11.8, 12.0], "RPBE": [-2.28, 0.3, 10.9, 11.3, 11.7], "bonds_at_the_saddle": "N–N 1.83 Å", "log10_prefactor": 14.0}, {"step": "N(CH3)2* → CH3NCH2* + H*", "times": "2", "rev-vdW-DF2": [-0.93, 0.49, 8.7, 9.4, 9.9], "r²SCAN+rVV10": [-1.16, 0.49, 8.6, 9.3, 9.8], "optB88-vdW": [-0.8, 0.57, 7.8, 8.7, 9.3], "RPBE": [-0.86, 0.54, 8.1, 8.9, 9.5], "bonds_at_the_saddle": "C–H 1.47 Å", "log10_prefactor": 13.7}, {"step": "CH3NCH2* → CH3NCH2(g)", "times": "2", "rev-vdW-DF2": [2.82, 2.82, -11.9, -6.8, -3.1], "r²SCAN+rVV10": [3.19, 3.19, -15.8, -9.9, -5.9], "optB88-vdW": [2.71, 2.71, -10.7, -5.8, -2.3], "RPBE": [1.78, 1.78, -0.8, 2.4, 4.7], "log10_prefactor": 18.1}, {"step": "NH2* → NH* + H*", "times": "2", "rev-vdW-DF2": [-0.98, 0.58, 9.0, 9.8, 10.3], "r²SCAN+rVV10": [-1.17, 0.51, 9.7, 10.3, 10.8], "optB88-vdW": [-0.92, 0.66, 8.1, 9.0, 9.7], "RPBE": [-0.89, 0.66, 8.2, 9.1, 9.7], "bonds_at_the_saddle": "N–H 1.23 Å", "log10_prefactor": 14.8}, {"step": "NH* → H* + N*", "times": "2", "rev-vdW-DF2": [-0.22, 1.24, 1.7, 3.7, 5.2], "r²SCAN+rVV10": [-0.34, 1.28, 1.3, 3.4, 4.9], "optB88-vdW": [-0.2, 1.29, 1.2, 3.3, 4.8], "RPBE": [-0.24, 1.24, 1.7, 3.7, 5.2], "bonds_at_the_saddle": "N–H 1.36 Å", "log10_prefactor": 14.7}, {"step": "F* + H* → HF*", "times": "6", "rev-vdW-DF2": [1.61, 1.69, -4.2, -1.1, 1.1], "r²SCAN+rVV10": [1.81, 1.89, -6.3, -2.8, -0.4], "optB88-vdW": [1.64, 1.74, -4.6, -1.5, 0.8], "RPBE": [1.44, 1.58, -3.0, -0.1, 2.0], "bonds_at_the_saddle": "F–H 1.15 Å", "log10_prefactor": 13.8}, {"step": "HF* → HF(g)", "times": "6", "rev-vdW-DF2": [0.31, 0.31, 11.0, 11.5, 11.8], "r²SCAN+rVV10": [0.41, 0.41, 9.9, 10.6, 11.1], "optB88-vdW": [0.31, 0.31, 11.0, 11.5, 11.8], "RPBE": [0.04, 0.04, 13.0, 13.1, 13.1], "log10_prefactor": 14.2}, {"step": "2 N* → N2*", "rev-vdW-DF2": [2.17, 2.52, -13.3, -8.6, -5.3], "r²SCAN+rVV10": [2.31, 2.74, -15.6, -10.6, -7.0], "optB88-vdW": [2.24, 2.54, -13.4, -8.8, -5.5], "RPBE": [2.15, 2.49, -12.9, -8.3, -5.1], "bonds_at_the_saddle": "N–N 1.79 Å", "log10_prefactor": 13.5}, {"step": "N2* → N2(g)", "rev-vdW-DF2": [1.7, 1.7, -1.6, 1.5, 3.6], "r²SCAN+rVV10": [2.02, 2.02, -5.1, -1.4, 1.2], "optB88-vdW": [1.55, 1.55, 0.0, 2.8, 4.8], "RPBE": [0.9, 0.9, 6.9, 8.5, 9.7], "log10_prefactor": 16.4}]}]}, "competing_reactions": {"fastest_steps_of_each_reactant_and_ligand": {"WF6*": [{"step": "WF6* → WF5* + F*", "values": "as above"}, {"step": "WF6* + H* → WF5* + HF*", "note": "Its top isn't a converged saddle, but is held where a learned potential's was. In DFT further bonds parted beyond its top.", "rev-vdW-DF2": [-0.37, 4.4, 5.8, 6.9], "r²SCAN+rVV10": [-0.33, 0.83, 3.8, 5.4, 6.5], "optB88-vdW": [-0.22, 4.4, 5.9, 6.9], "RPBE": [-0.05, 0.65, 5.7, 6.9, 7.8], "log10_prefactor": 12.6}, {"step": "WF6* → WF6(g)", "rev-vdW-DF2": [1.14, 1.14, 3.7, 5.6, 7.0], "r²SCAN+rVV10": [1.62, 1.62, -1.5, 1.4, 3.4], "optB88-vdW": [1.32, 1.32, 1.8, 4.1, 5.7], "RPBE": [0.17, 0.17, 13.0, 13.1, 13.1], "log10_prefactor": 15.7}], "(CH3)2NNH2*": [{"step": "(CH3)2NNH2* → N(CH3)2* + NH2*", "values": "as above"}, {"step": "(CH3)2NNH2* → CH3N(CH2)NH2* + H*", "rev-vdW-DF2": [-0.87, 0.47, 8.9, 9.5, 9.9], "r²SCAN+rVV10": [-1.06, 0.46, 9.0, 9.6, 10.0], "optB88-vdW": [-0.75, 0.57, 7.8, 8.6, 9.2], "RPBE": [-0.69, 0.59, 7.5, 8.4, 9.0], "bonds_at_the_saddle": "C–H 1.41 Å", "log10_prefactor": 13.6}, {"step": "(CH3)2NNH2* → (CH3)2NNH2(g)", "rev-vdW-DF2": [1.88, 1.88, -1.2, 2.1, 4.4], "r²SCAN+rVV10": [2.13, 2.13, -3.8, -0.1, 2.5], "optB88-vdW": [1.88, 1.88, -1.2, 2.1, 4.4], "RPBE": [0.72, 0.72, 11.2, 12.3, 13.1], "log10_prefactor": 18.7}]}, "the_precursor_alone": {"about": "One dose and purge of the precursor on the clean face at 400 °C, in rev-vdW-DF2's simulation.", "gases_given_off_less_taken_up_per_nm2": {"WF6(g)": -2.4, "WF5(g)": 0.21}, "left_on_each_nm2": {"F*": 13}, "doubt": "For its gases to leave at 400 °C, the model's crowding has to weaken their binding: WF5's by at least 1.1 eV. On a real face they may stay, or react in another way.", "one_of_its_routes": "WF6(g) → W(s) + 6 F*", "steps": [{"step": "WF6(g) → WF6*", "values": "as above"}, {"step": "WF6* → WF5* + F*", "values": "as above"}, {"step": "WF5* → WF4* + F*", "values": "as above"}, {"step": "WF4* → WF3* + F*", "values": "as above"}, {"step": "WF3* → WF2* + F*", "values": "as above"}, {"step": "WF2* → WF* + F*", "values": "as above"}, {"step": "WF* → W* + F*", "values": "as above"}, {"step": "W* → W(s)", "values": "as above"}]}, "by_thermodynamics": {"about": "Each reactant's most favourable overall reaction by itself or with the film, whatever its rate, among the calculated solids and this network's gases, by rev-vdW-DF2's free energy at 300 °C.", "WF6": "none", "(CH3)2NNH2": {"reaction": "6 W(s) + (CH3)2NNH2(g) → 2 W2N(s) + 2 WC(s) + 4 H2(g)", "electronic energy, and free energy at 200, 300 and 400 °C with each gas at 1 bar, in eV": {"rev-vdW-DF2": [-2.21, -4.57, -4.87, -5.18], "r²SCAN+rVV10": [-1.81, -4.17, -4.48, -4.78], "optB88-vdW": [-2.28, -4.64, -4.94, -5.25], "RPBE": [-0.41, -2.77, -3.07, -3.38]}, "agreement": "The functionals agree on the sign at 300 °C, where they differ by up to 1.87 eV, or 43% of its mean size."}}, "decomposition_in_the_gas": {"method": "Single points in Gaussian bases in our DFT code, on PBE0-D3(BJ) structures, for the single steps that a search with the learned potential OrbMol-v2 found likeliest. Saddles have transition-state theory's rates, and bonds that break without one a ceiling, from rejoining at every collision. The rates are for 10 Pa of the vapour in 100 Pa of N2, and are forward ones alone, so less is lost where the products rejoin. Surfaces, chains and routes of several steps aren't counted, and can be far faster. Against 5 measured rates of silanes' and aluminium alkyls' eliminations at high pressure, the rates were off by a mean factor of 18.1 in ωB97M-V, 19.8 in PBE0-D3(BJ) and 86.0 in r²SCAN-D4. As free-energy barriers, in ωB97M-V, 8 differences between them of over 0.2 eV (0.68 on average) were 29% off, and 100% had the right sign. So ωB97M-V missed our pass mark (tenfold, with differences under 50% off and 85% right in sign). No transition metal's rate was checked, nor the slowing at low pressure. These rates aren't in the simulation.", "WF6": {"fastest_at_400_°C": "WF6 → WF5 + F", "log10 of a ceiling on the calculated channels' forward rate per second at 200, 300 and 400 °C": {"ωB97M-V": [-33.5, -24.4, -18.0], "PBE0-D3(BJ)": [-33.9, -24.7, -18.2], "r²SCAN-D4": [-38.8, -28.7, -21.6], "ωB97M(2)": [-34.9, -25.5, -18.9], "CCSD(T)": [-35.2, -25.7, -19.1]}}, "(CH3)2NNH2": {"fastest_at_400_°C": "(CH3)2NNH2 → N(CH3)2 + NH2", "log10 of a ceiling on the calculated channels' forward rate per second at 200, 300 and 400 °C": {"ωB97M-V": [-9.6, -4.9, -1.7], "PBE0-D3(BJ)": [-8.5, -4.0, -1.1], "r²SCAN-D4": [-6.3, -2.5, 0.1], "ωB97M(2)": [-10.2, -5.3, -2.0], "CCSD(T)": [-9.4, -4.7, -1.6]}}}}, "simulated_growth": {"about": "Simulated every 25 °C. Growth is the metal's atoms a nm² in the last cycle, and counts from 0.15. It's unlimited, as in chemical vapour deposition, if it's over 30 or if a dose of the precursor by itself still deposits over a quarter as much after 200 to 1,900 s of it, on the shared steps, which lack any traps or routes that this cycle's add. That deposit may then still be changing, by tenfold or more. What one reactant deposits otherwise is named at about that share, and etching is a net loss of the metal. Such rates assume an endless supply of gas. Self-limited growth needn't be saturated, since the cycle may clear the residues that stop a reactant by itself. A window is where growth is self-limited, the metal's share of the deposit is within 9 at.% of the film's, the precursor doesn't go on depositing with its residues, and no foreign solid is named. One is named only if it's favoured at the end of every dose (in unlimited growth, of the precursor's), among the elements and the incomplete set of compounds, nearly all binary, that were calculated. The face also has to hold over one atom a nm² of each of its foreign elements, even if only in whole ligands, so a solid may be favoured within a window too. Of several, the one that gains most for each of its atoms is named, though another may be more stable. All four functionals put every checked deposition from a halide, a carbonyl or RuO4 too far uphill, by about half of its enthalpy's mean size, so a lack of growth, or etching, may be false even where they agree.", "rev-vdW-DF2": {"outcomes": {"50 to 250 °C": "no growth of W, with solid C favoured", "275 to 325 °C": "no growth of W, with solid WC favoured", "350 to 650 °C": "no growth of W, with solid C favoured"}, "°C": [100, 150, 200, 250, 300, 350, 400], "W in a cycle": [0, 0, 0, 0, 0, 0, 0], "W from the precursor alone": [0, 0, 0, 0.028, 0.01, 0, 0], "at_400_°C_where_the_cycles_give_no_growth": {"left_on_each_nm2": {"N*": 7.1, "C2*": 7.0}}}, "r²SCAN+rVV10": {"outcomes": {"50 °C": "no growth of W, with solid WC favoured", "75 to 300 °C": "no growth of W, with solid C favoured", "325 °C": "no growth of W, with solid WC favoured", "350 to 650 °C": "no growth of W, with solid C favoured"}, "°C": [100, 150, 200, 250, 300, 350, 400], "W in a cycle": [0, 0, 0, 0, 0, 0, 0], "W from the precursor alone": [0, 0, 0, 0, 0.016, 0, 0], "at_400_°C_where_the_cycles_give_no_growth": {"left_on_each_nm2": {"N*": 7.5, "C2*": 5.3, "F*": 4.2}}}, "optB88-vdW": {"outcomes": {"50 to 650 °C": "no growth of W, with solid C favoured"}, "°C": [100, 150, 200, 250, 300, 350, 400], "W in a cycle": [0, 0, 0, 0, 0, 0, 0], "W from the precursor alone": [0, 0, 0, 0.028, 0, 0, 0], "at_400_°C_where_the_cycles_give_no_growth": {"left_on_each_nm2": {"N*": 7.1, "C2*": 7.0, "F*": 0.079}}}, "RPBE": {"outcomes": {"50 to 325 °C": "no growth of W, with solid WC favoured", "350 to 375 °C": "etching, with solid WC favoured", "400 to 550 °C": "no growth of W, with solid WC favoured", "575 to 650 °C": "no growth of W, with solid C favoured"}, "°C": [100, 150, 200, 250, 300, 350, 400], "W in a cycle": [0, 0, 0, 0, -0.021, -0.19, -0.13], "W from the precursor alone": [0, 0, 0.0093, 0.0079, -0.041, -0.28, -1.3], "still_changing_in_the_last_cycle": "375 to 550 °C", "at_400_°C_where_the_cycles_give_no_growth": {"left_on_each_nm2": {"N*": 7.0, "C2*": 5.2, "F*": 0.37, "C*": 0.064}}}, "rev-vdW-DF2, if every adsorbate crowds every other": {"50 to 100 °C": "no growth of W, with solid WC favoured", "125 to 225 °C": "no growth of W, with solid C favoured", "250 to 400 °C": "no growth of W, with solid WC favoured", "425 to 650 °C": "no growth of W, with solid C favoured"}, "rev-vdW-DF2, if a metal atom can join or leave the film with one halogen, as at a kink": {"50 to 225 °C": "no growth of W, with solid C favoured", "250 to 300 °C": "no growth of W, with solid WC favoured", "325 to 650 °C": "no growth of W, with solid C favoured"}}, "one_simulated_cycle": {"about": "Cycle 100 of rev-vdW-DF2's simulation at 400 °C, on each nm². Only the largest amounts are given.", "doses": [{"dose": "WF6", "gases_given_off_less_taken_up": {}, "left_after_its_purge": {"N*": 7.1, "C2*": 7.0}}, {"dose": "(CH3)2NNH2", "gases_given_off_less_taken_up": {}, "left_after_its_purge": {"N*": 7.1, "C2*": 7.0}}]}, "simulated_window_up_to_400_°C": {"rev-vdW-DF2": "none", "r²SCAN+rVV10": "none", "optB88-vdW": "none", "RPBE": "none", "agreement": "No functional has one.", "rev-vdW-DF2, if every adsorbate crowds every other": "none", "rev-vdW-DF2, if a metal atom can join or leave the film with one halogen, as at a kink": "none"}}